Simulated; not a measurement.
{"formula": "TiCu5Zn6", "space_group": "Immm", "property": "relaxed structure and formation energy", "method": {"name": "r²SCAN", "program": "dft", "known_error": "On alloys and other crystals with few anions or none in our tests, it missed measured formation enthalpies by 0.05 eV per atom and volumes by 1.5% on average. Its competing phases and elements may have used any of our builds. Put on one zero, their energies agreed within 0.13 meV per atom in nine of ten, but about one magnetic run in fifty ended in another state."}, "notes": ["A learned potential took the relaxation's first steps, and DFT finished it. No distortion of lower symmetry was looked for, except any that an order of spins or orbitals brings, so the crystal may be unstable against one.", "The hull is built from a list of measured and predicted phases of these elements, in the same method. Most of those were relaxed by a learned potential and then loosely by DFT, which in a few left the potential's cell as it was.", "In our tests the cohesive energies of 22 transition metals missed by 0.4 eV per atom on average, and a compound carries its elements' errors in proportion.", "The states at the Fermi level are averaged over about 0.1 eV.", "A label such as Cu1 counts that element's sites, in the structure's order.", "The formation energy is relative to ω-Ti (lower in r²SCAN than its usual form), fcc Cu and hcp Zn.", "Our list of phases has no other structure of this formula, so none was compared."], "caution": "Some of these results are doubtful; see the notes after them.", "structure": {"cell": {"a": 3.953, "b": 7.047, "c": 11.195}, "sites": [["Ti", "2a", 0, 0, 0], ["Cu", "2d", 0.5, 0, 0.5], ["Cu", "4i", 0, 0, 0.3125], ["Cu", "4j", 0.5, 0, 0.158], ["Zn", "4h", 0, 0.2238, 0.5], ["Zn", "8l", 0, 0.271, 0.1679]], "relaxed_in": "r²SCAN", "before_relaxation": {"source": "a calculated one from the Alexandria database", "space_group": "Immm", "cell": {"a": 4.011, "b": 7.234, "c": 11.209}, "sites": [["Ti", "2a", 0, 0, 0], ["Cu", "2d", 0.5, 0, 0.5], ["Cu", "4i", 0, 0, 0.3123], ["Cu", "4j", 0.5, 0, 0.1576], ["Zn", "4h", 0, 0.2263, 0.5], ["Zn", "8l", 0, 0.2702, 0.1673]]}}, "values": {"formation_energy_eV_per_atom": -0.095, "energy_above_hull_meV_per_atom": 54, "cohesive_energy_eV_per_atom": 2.84, "band_gap_eV": 0.0, "states_at_fermi_level_per_eV_per_atom": 0.3, "unenhanced_sommerfeld_coefficient_mJ_per_K2_per_mol_of_atoms": 0.7, "density_g_per_cm3": 8.07, "volume_Å3_per_atom": 12.99, "magnetic_order": "antiferromagnetic", "kind_of_order_is_decided_in_this_method": true, "net_moment_μB_per_formula_unit": 0.0, "dimensions_of_bonding": 3, "is_polar": false, "nearest_neighbours_Å": {"Cu–Zn": 2.48, "Ti–Cu": 2.65}, "neighbours": {"Ti": "4 Cu at 2.65 Å and 8 Zn (4 at 2.68 and 4 at 2.77 Å) [cuboctahedron]", "Cu1": "8 Zn (4 at 2.48 and 4 at 2.53 Å) and 4 Cu at 2.88 Å [cuboctahedron]", "Cu2": "8 Zn (2 at 2.50, 4 at 2.56 and 2 at 2.63 Å) and 4 Cu (2 at 2.63 and 2 at 2.88 Å) [cuboctahedron]", "Cu3": "8 Zn (2 at 2.53, 2 at 2.63 and 4 at 2.75 Å), 2 Cu at 2.63 Å and 2 Ti at 2.65 Å [cuboctahedron]", "Zn1": "6 Cu (2 at 2.53 and 4 at 2.63 Å), 4 Zn at 2.73 Å and 2 Ti at 2.77 Å", "Zn2": "7 Cu at 2.48 to 2.75 Å, 1 Ti at 2.68 Å and 4 Zn (2 at 2.72 and 2 at 2.73 Å) [cuboctahedron]"}, "shortest_distances_of_other_pairs_Å": {"Ti–Ti": 3.95}, "lowest_mixture_of_other_formulas": [{"formula": "Cu5Zn8", "space_group": "I-43m", "share_of_atoms": 0.399, "formation_energy_eV_per_atom": -0.126, "structure_is_from": "the Materials Project"}, {"formula": "Cu3Zn", "space_group": "Pm-3m", "share_of_atoms": 0.351, "formation_energy_eV_per_atom": -0.076, "structure_is_by_analogy": true}, {"formula": "TiZn2", "space_group": "P6_3/mmc", "share_of_atoms": 0.25, "formation_energy_eV_per_atom": -0.29, "structure_is_from": "the Materials Project"}], "energy_above_that_mixture_meV_per_atom": 54}, "notes_on_the_results": {"notes": ["Only some starts reach its moments, and DFT often gives such a metal moments that the real one lacks, so this one's may not be real."]}, "run_times": {"relaxation_and_ground_state": ["The learned potential PET-MAD, first guess at the structure, which DFT may not use (12 atoms): 17 s on 4 vCPUs (AMD EPYC).", "r²SCAN single point, 6 runs (12 atoms): from 22 s (320 k-points, light settings) to 27 s (288 k-points, light settings) on 4 vCPUs (Intel Xeon), summing to 2.4 min.", "r²SCAN single point, 8 runs (spin-polarised): from 13 s (12 atoms, 288 k-points, light settings) to 65 s (24 atoms, 160 k-points, light settings) on 16 vCPUs, summing to 3.5 min.", "r²SCAN relaxation, 5 runs: from 15 s (12 atoms, 540 k-points, 5 steps) to 64 s (12 atoms, 240 k-points, spin-polarised, 10 steps) on 16 vCPUs, summing to 2.9 min.", "r²SCAN single point with band energies (24 atoms, 270 k-points, bands at 150 k-points, spin-polarised): 77 s on 16 vCPUs (AMD EPYC).", "Together these used 2.2 vCPU-hours."]}}